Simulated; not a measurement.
{"formula": "LiSi2N3", "space_group": "Cmc2_1", "property": "point defect", "of": {"defect": "N on Si's site"}, "method": {"name": "HSE06 supercell at one k-point, with the atoms held where r²SCAN left them after a search in PBEsol, and corrected for its size", "program": "VASP 6.6.1, with our DFT code for the band gap and the permittivities, and pydefect 0.10.1 for the correction"}, "notes": ["Charges from +1 to −3 were calculated, in a supercell of 96 atoms whose images lie 10.6 Å apart. There, at one mean-value k-point, away from Γ, VASP relaxed 22 defect structures with PBEsol, and then, with r²SCAN, the best at each charge that the defect held. A relaxation stops, often at its first step in the second functional, once it is predicted to gain under 4 meV more in the first or 8 meV in the second, and that gain is counted. One that runs out of steps may have up to 50 meV left. The size correction (after Kumagai and Oba) uses a static permittivity of 7.7 to 9.5 by axis.", "Only the nearest neighbours are listed, so longer bonds may be left out.", "The remaining notes are on the crystal's structure and ground state.", "The gap in r²SCAN is typically 20 to 30% too narrow, by our tests."], "caution": "Some of these results are doubtful; see the notes after them.", "structure": {"cell": {"a": 9.206, "b": 5.286, "c": 4.778}, "sites": [["Li", "4a", 0, 0.159, 0], ["Si", "8b", 0.1658, 0.3366, 0.4875], ["N", "4a", 0, 0.2255, 0.5666], ["N", "8b", 0.1981, 0.3606, 0.126]], "relaxed_in": "r²SCAN", "starting_structure": "a calculated one from the Materials Project"}, "values": {"host_band_gap_eV": 6.51, "stable_charges": null, "transition_levels": [{"charges": "+1/0", "above_valence_band_eV": 1.74, "below_conduction_band_eV": 4.77}, {"charges": "0/-1", "above_valence_band_eV": 2.14, "below_conduction_band_eV": 4.37}, {"charges": "-1/-2", "above_valence_band_eV": 3.84, "below_conduction_band_eV": 2.67}, {"charges": "-2/-3", "above_valence_band_eV": 4.17, "below_conduction_band_eV": 2.34}]}, "ground_state": {"method": "r²SCAN", "program": "our DFT code", "energy_above_hull_meV_per_atom": 0, "magnetic_order": "none"}, "notes_on_the_results": {"notes": ["VASP then ran HSE06 on five of the defect's structures and on the perfect cell, with the atoms held. Those are the states that were stable in r²SCAN or might become so, and the hybrid hasn't tested any other charge. The valence-band top is the perfect cell's highest level, moved by r²SCAN's step from its k-point to the true top, and the gap of 6.5 eV is HSE06's by our DFT code.", "The study in r²SCAN has these doubts. A separate search, for the crystal's doping limits, found this defect lower, with a formation energy at the valence-band top of 23.93 eV at a charge of −4 and 30.40 eV at −5. So which charges are stable isn't settled, nor is any level or energy that this undercuts. The hybrid ran only on its structures, so a level beside a charge of −4 and −5 isn't settled here either.", "As the Fermi level rises through the gap, the defect's charge seems to go from +1 to 0, then −1, then −2, then −3. (+1/0) lies 1.74 eV above the valence-band top and 4.77 eV below the conduction-band bottom. (0/−1) lies 2.14 eV above the valence-band top and 4.37 eV below the conduction-band bottom. (−1/−2) lies 3.84 eV above the valence-band top and 2.67 eV below the conduction-band bottom. (−2/−3) lies 4.17 eV above the valence-band top and 2.34 eV below the conduction-band bottom.", "Counting from the valence-band top, the study from r²SCAN's energies, in the same gap, has (+1/0) at 1.78 eV; (0/−1) at 2.11 eV; (−1/−2) at 3.91 eV; (−2/−3) at 4.17 eV.", "At a charge of +1, it has 4 N at 1.40 to 1.60 Å, where Si had 4 N at 1.68 to 1.76 Å. At a charge of 0, with one unpaired electron and 54% of the atoms' spin on one N, it has 3 N at 1.39 to 1.48 Å, where Si had 4 N at 1.68 to 1.76 Å (of which 1 N is now 2.31 Å away), and lies 0.3 Å off the site. At a charge of −1, it has 2 N at 1.28 to 1.41 Å, where Si had 4 N at 1.68 to 1.76 Å (of which 2 N are now 2.46 to 2.97 Å away), and lies 1.1 Å off the site. At a charge of −2, with one unpaired electron and 65% of the atoms' spin on one N, it has 2 N at 1.37 to 1.49 Å, where Si had 4 N at 1.68 to 1.76 Å (of which 2 N are now 2.56 to 3.06 Å away), and lies 1.2 Å off the site. At a charge of −3, it has 1 N at 1.25 Å, where Si had 4 N at 1.68 to 1.76 Å (of which 3 N are now 2.43 to 3.34 Å away), and lies 1.8 Å off the site.", "At a charge of −1, HSE06 leaves a force of 1.2 eV/Å, net of any in the perfect cell, on an atom, so that state might gain up to some tenths of an eV by relaxing.", "HSE06 often makes so wide a gap too narrow, by a few tenths of an eV or, in the widest, by over 2 eV, so levels may lie further from one edge or both than is given, and one just inside the true gap may be missed."], "on_the_method": {"known_error": "This sort of defect wasn't checked systematically, but donors' levels deeper than 0.1 eV were 0.3 eV from measured ones on average, and anion vacancies' 0.5 eV."}}, "run_times": {"this_property": ["Our DFT code, r²SCAN single point (12 atoms, 96 k-points): 4 s on 4 vCPUs (Intel Xeon 6975P-C).", "Our DFT code, HSE06 single point with band energies (12 atoms, 48 k-points, bands at 6 k-points): 32 s on 16 vCPUs (AMD EPYC).", "Our DFT code, r²SCAN single point with band energies (12 atoms, 216 k-points, bands at 4 k-points): 13 s on 4 vCPUs (Intel Xeon).", "Our DFT code, r²SCAN DFPT Γ-point phonons, permittivity and Born charges with their ground state (12 atoms, 96 k-points, further k-points of its own for the field's response): 46 s on 4 vCPUs (Intel Xeon 6975P-C).", "pydefect, finite-size charge corrections, 28 runs: 2 to 3 s each on 4 vCPUs, summing to 62 s.", "Its runs, timed or not, include those on the perfect crystal, and the semilocal search for the defect's structures."]}}